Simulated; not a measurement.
{"formula": "Co2FeAl", "space_group": "Fm-3m", "property": "dilute substitutional solute", "of": {"solute": "Nb"}, "method": {"name": "r²SCAN supercell, relaxed in a fixed cell and corrected for its strain", "program": "dft", "known_error": "In pure non-magnetic metals, plain r²SCAN missed 22 measured heats of solution by 0.13 eV on average and up to 0.5, 32 changes of volume by 0.6 Å³ and up to 3.8, with transition metals' the worst, and 18 bindings with a vacancy by 0.07 eV and up to 0.2, and all three heats at saturation were 0.3 to 0.7 eV too high; no compound was checked; no magnet was checked in this functional."}, "notes": ["Those differ slightly, which adds to the error of any difference between the runs, and can by itself fail a check.", "One atom of Nb took the place of one of Fe or Al or Co in a ferromagnetic supercell of 64 atoms that repeats every 9.8 Å, and the atoms were relaxed in the fixed cell. Each of three unlike sites was calculated.", "No site between the atoms was calculated. Each relaxation kept its starting symmetry, so a lower form with less would have been missed. Zero-point motion and the entropy of vibrations are left out.", "The remaining notes are on the crystal's structure and ground state.", "r²SCAN can give a metal moments that are too large, or that the real one lacks, and can choose the wrong order."], "structure": {"cell": {"a": 5.659}, "sites": [["Co", "8c", 0.25, 0.25, 0.25], ["Fe", "4a", 0, 0, 0], ["Al", "4b", 0.5, 0.5, 0.5]], "relaxed_in": "r²SCAN", "starting_structure": "a calculated one from the Materials Project"}, "values": {"replaces": "Fe", "heat_of_solution_from_its_element_eV": -0.24, "chemical_potential_of_the_replaced_atom_for_that_heat_from_its_element_eV": -0.5, "heat_of_solution_at_saturation_eV": 0.52, "change_of_volume_Å3_per_solute_atom": 8.0, "solute_moment_μB": -0.3}, "ground_state": {"method": "r²SCAN", "program": "dft", "energy_above_hull_meV_per_atom": 0, "magnetic_order": "ferromagnetic"}, "notes_on_the_results": {"notes": ["Its heat of solution on Fe is −0.24 eV, counted from bcc Nb (space group Im-3m), so dissolving it gives off heat. That is for the growth of the host that favours the solute most, with a chemical potential, counted from the element at 0 K, of −0.50 eV for Fe, in equilibrium with elemental Co and solid CoAl from the Materials Project. It would be −0.06 eV on Al and 1.71 eV on Co, in the growth that favours each. So those differences aren't site preferences. In a growth in which the host is poorest in Fe, the Nb prefers the site of Fe to that of Al by 0.23 eV. In a growth in which the host is poorest in Al, the Nb prefers the site of Fe to that of Al by 0.14 eV. In a growth in which the host is poorest in Co, the Nb prefers the site of Fe to that of Al by 0.23 eV. At saturation the heat on Fe is 0.52 eV, with chemical potentials, counted from the elements at 0 K, of −0.76 eV for Nb and −0.50 eV for Fe, in equilibrium with solid Co₂NbAl from the Materials Project. The higher that is, the less dissolves.", "Relaxing moves the nearest atoms: 8 Co by 0.03 Å outwards on average; 6 Al by 0.04 Å outwards on average. By the cell's stress and the host's bulk modulus, each atom of Nb would swell the crystal by 8.0 Å³, or 71% of a mean atom's volume. For the fixed cell's strain, 0.04 eV has been taken off its energy there. For so large a misfit, larger cells changed the heats by up to 0.2 eV in our tests. The Nb has a moment of 0.26 μB, against the host's. It changes the crystal's net moment by −3.33 μB."]}, "run_times": {"this_property": ["Choice of a supercell: 3 s on 16 vCPUs (Intel Xeon).", "r²SCAN single point, 3 runs (4 atoms, 3,456 k-points, spin-polarised): 8 to 10 s each on 4 vCPUs, summing to 27 s.", "r²SCAN single point, 7 runs (64 atoms, spin-polarised): from 25 s (3×3×3 k-mesh) to 2.6 min (6×6×6 k-mesh) on 16 vCPUs (AMD EPYC), summing to 7.9 min.", "r²SCAN relaxation in a fixed cell, 6 runs (64 atoms, 3×3×3 k-mesh, spin-polarised): from 31 s (4 steps) to 76 s (5 steps) on 16 vCPUs (AMD EPYC), summing to 4.8 min.", "r²SCAN single point, 2 runs (64 atoms, 3×3×3 k-mesh, spin-polarised): 61 to 97 s each on 16 vCPUs (AMD EPYC).", "Together these used 4.1 vCPU-hours.", "Its runs, timed or not, include those on the perfect crystal, but not any shared ones behind its elements' energies and its competing phases."]}}